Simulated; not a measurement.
{"formula": "La2Ni", "space_group": "P-62m", "property": "electric field gradients and quadrupole couplings", "method": {"name": "r²SCAN", "program": "our DFT code", "known_error": "In our tests on 74 crystals, 83 quadrupole couplings of various elements lay typically 10% from the measured ones, and within 25% four times in five, though small ones can be far off."}, "notes": ["The gradients are for atoms at rest. Vzz is the tensor's principal value of largest size. A coupling is the size of eQVzz/h, for the isotope's tabulated quadrupole moment Q (Stone, IAEA, INDC(NDS)-0833, 2021). A site's number counts its element's sites in the structure's order."], "caution": "Some of these results are doubtful; see the notes after them.", "structure": {"cell": {"a": 7.425, "c": 5.082}, "sites": [["La", "3f", 0.3827, 0, 0], ["La", "3g", 0.7134, 0, 0.5], ["Ni", "1a", 0, 0, 0], ["Ni", "2d", "1/3", "2/3", 0.5]], "relaxed_in": "r²SCAN", "starting_structure": "a calculated one from the Alexandria database"}, "values": {"sites": {"La1": {"Vzz_1e21_V_per_m2": -9.17, "asymmetry": 0.43, "Vzz_axis": "at right angles to c", "isotope": "139La", "quadrupole_coupling_size_MHz": 45.7, "highest_NQR_line_MHz": 9.61}, "La2": {"Vzz_1e21_V_per_m2": 4.44, "asymmetry": 0.02, "Vzz_axis": "at right angles to c", "isotope": "139La", "quadrupole_coupling_size_MHz": 22.1, "highest_NQR_line_MHz": 4.74}, "Ni1": {"Vzz_1e21_V_per_m2": -4.0, "asymmetry": 0.0, "isotope": "61Ni", "quadrupole_coupling_size_MHz": 15.7, "highest_NQR_line_MHz": 7.83}, "Ni2": {"Vzz_1e21_V_per_m2": -7.08, "asymmetry": 0.0, "isotope": "61Ni", "quadrupole_coupling_size_MHz": 27.8, "highest_NQR_line_MHz": 13.9}}}, "ground_state": {"method": "r²SCAN", "program": "our DFT code", "energy_above_hull_meV_per_atom": 44, "magnetic_order": "none"}, "notes_on_the_results": {"notes": ["The gradient at Ni1 and Ni2 is less sure than the known error says. In our repeats of gradients over 0.3 × 10²¹ V/m² that passed our other checks, our DFT code's and VASP's sizes differed by over a quarter at 17 of 48 sites of Ni and 12 of 44 of Ir, against 4% of all others.", "At Ni1 and Ni2, a coarser mesh of k-points may change the gradient by up to a quarter, or by 0.04 × 10²¹ V/m² where it is small.", "The remaining notes are on the crystal's structure and ground state.", "Another structure of this formula, one from Alexandria in space group C2/m, lies 27 meV per atom below the crystal."]}, "run_times": {"this_property": ["Our DFT code, r²SCAN single point with electric field gradients (9 atoms, 1,936 k-points): 18 s on 16 vCPUs (AMD EPYC).", "Our DFT code, r²SCAN single point with electric field gradients (9 atoms, 1,053 k-points): 1.7 min on 4 vCPUs (Intel Xeon).", "Together these used 12 vCPU-minutes."]}}